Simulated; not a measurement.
{"formula": "PtAu3", "space_group": "R-3m", "property": "relaxed structure and formation energy", "method": {"name": "r²SCAN", "program": "dft", "known_error": "On alloys and other crystals with few anions or none in our tests, it missed measured formation enthalpies by 0.05 eV per atom and volumes by 1.5% on average. Its competing phases and elements may have used one too. Put on one zero, their energies agreed within 0.13 meV per atom in nine of ten, but about one magnetic run in fifty ended in another state."}, "notes": ["A learned potential took the relaxation's first steps, and DFT finished it. No distortion of lower symmetry was looked for, except any that an order of spins or orbitals brings, so the crystal may be unstable against one.", "The values with spin–orbit coupling rest on a further run, with no atom moved. All the others leave it out.", "The hull is built from a list of measured and predicted phases of these elements, in the same method. Most of those were relaxed by a learned potential and then loosely by DFT, which in a few left the potential's cell as it was.", "In our tests the cohesive energies of 22 transition metals missed by 0.4 eV per atom on average, and a compound carries its elements' errors in proportion.", "The states at the Fermi level are averaged over about 0.1 eV.", "A label such as Au1 counts that element's sites, in the structure's order.", "The formation energy is relative to fcc Pt and fcc Au."], "values": {"formation_energy_eV_per_atom": 0.01, "energy_above_hull_meV_per_atom": 10, "cohesive_energy_eV_per_atom": 3.98, "band_gap_eV": 0.0, "states_at_fermi_level_per_eV_per_atom": 0.37, "unenhanced_sommerfeld_coefficient_mJ_per_K2_per_mol_of_atoms": 0.87, "density_g_per_cm3": 19.33, "volume_Å3_per_atom": 16.88, "magnetic_order": "none", "formation_energy_with_spin_orbit_eV_per_atom": 0.008, "band_gap_with_spin_orbit_eV": 0.0, "states_at_fermi_level_with_spin_orbit_per_eV_per_atom": 0.39, "dimensions_of_bonding": 3, "is_polar": false, "nearest_neighbours_Å": {"Au–Au": 2.86, "Pt–Au": 2.86}, "neighbours": {"Pt": "6 Au at 2.86 Å and 6 Pt at 2.86 Å [cuboctahedron]", "Au1": "12 Au (6 at 2.86 and 6 at 2.93 Å) [cuboctahedron]", "Au2": "3 Pt at 2.86 Å and 9 Au (6 at 2.86 and 3 at 2.93 Å) [cuboctahedron]"}, "lowest_mixture_of_other_formulas": [{"formula": "Au", "share_of_atoms": 0.75}, {"formula": "Pt", "share_of_atoms": 0.25}], "energy_above_that_mixture_meV_per_atom": 10}, "structure": {"cell": {"a": 2.862, "c": 28.552}, "sites": [["Pt", "3a", 0, 0, 0], ["Au", "3b", 0, 0, 0.5], ["Au", "6c", 0, 0, 0.2515]], "relaxed_in": "r²SCAN", "before_relaxation": {"source": "a calculated one from the Alexandria database", "space_group": "R-3m", "cell": {"a": 2.89, "c": 28.811}, "sites": [["Pt", "3a", 0, 0, 0], ["Au", "3b", 0, 0, 0.5], ["Au", "6c", 0, 0, 0.2517]]}}, "notes_on_the_results": {"notes": ["Another structure of this formula, one built by analogy with a form of PdAu₃, in space group Pm-3m, lies 20 meV per atom above the crystal.", "No lower state came from starting with parallel or opposed spins."]}, "run_times": {"relaxation_and_ground_state": ["The learned potential PET-MAD, first guess at the structure, which DFT may not use (4 atoms): 13 s on 4 vCPUs (Intel Xeon).", "r²SCAN single point, 9 runs: from 5 s (4 atoms, 432 k-points, light settings) to 21 s (8 atoms, 216 k-points, spin-polarised, light settings) on 4 vCPUs (AMD EPYC), summing to 95 s.", "r²SCAN single point (8 atoms, 392 k-points, spin-polarised, light settings): 12 s on 16 vCPUs (AMD EPYC).", "r²SCAN relaxation (4 atoms, 675 k-points, 6 steps): 13 s on 4 vCPUs (AMD EPYC).", "r²SCAN relaxation (4 atoms, 3,456 k-points, 7 steps): 17 s on 16 vCPUs (AMD EPYC).", "r²SCAN single point with band energies (4 atoms, 784 k-points, bands at 338 k-points): 20 s on 4 vCPUs (AMD EPYC).", "r²SCAN single point with density of states (4 atoms, 2,000 k-points): 17 s on 4 vCPUs (AMD EPYC).", "r²SCAN+SOC single point with density of states (4 atoms, 2,000 k-points): 10 s on 16 vCPUs (AMD EPYC).", "Together these used 21 vCPU-minutes."]}}